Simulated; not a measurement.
{"formula": "CsCa(NO2)3", "space_group": "R3", "property": "spin–orbit splittings at the band edges", "method": {"name": "r²SCAN with spin–orbit coupling", "program": "dft", "known_error": "In our tests on 11 semiconductors with no atom heavier than tellurium, r²SCAN's split-off energies were typically 5% under the measured ones (in Carrier and Wei, arXiv:cond-mat/0403409), while its gaps are usually too narrow, and its spin splittings have had only one test against measurement (Sakano et al., arXiv:1205.3005)."}, "notes": ["The bands, and so the gap, were made self-consistent with spin–orbit coupling, with no atom moved.", "Coordinates of k are in the reciprocal axes of the conventional cell.", "The remaining notes are on the crystal's structure and ground state.", "The gap in r²SCAN is typically 20 to 30% too narrow, by our tests."], "values": {"r²SCAN_gap_without_the_coupling_eV": 3.11, "r²SCAN_gap_with_the_coupling_eV": 3.11, "valence_top_at": "near k = (0, 0.03, 0.89)", "conduction_bottom_at": "zone-boundary point k = (0.5, 0, 0.5)", "valence_spin_splitting_meV": 4, "conduction_spin_splitting_meV": 0, "conduction_spin_splitting_coefficient_α_eV_Å": "under 0.05"}, "structure": {"cell": {"a": 7.803, "c": 9.616}, "sites": [["Cs", "3a", 0, 0, 0], ["Ca", "3a", 0, 0, 0.4661], ["N", "9b", 0.1744, 0.7939, 0.3122], ["O", "9b", 0.0088, 0.7756, 0.2835], ["O", "9b", 0.104, 0.3608, 0.4178]], "relaxed_in": "r²SCAN", "starting_structure": "a calculated one from the Materials Project"}, "ground_state": {"method": "r²SCAN", "program": "dft", "energy_above_hull_meV_per_atom": 108, "magnetic_order": "none"}, "notes_on_the_results": {"notes": ["Without the coupling, the conduction edge at the zone-boundary point k = (0.5, 0, 0.5) has three levels within 220 meV. With it, the second pair of levels there lies 163 meV higher than the first, and the third 220 meV higher. The closest fit to one threefold level has a split-off energy of 4.2 meV. That doesn't count as a value, since unrelated levels can fit so small an energy by chance.", "Without the coupling, the valence edge isn't a threefold level that lies clear of the other bands, so it gets no split-off energy.", "Spins at the valence edge: the band's two branches lie 3.8 meV apart. The edge is a valley away from the k-points at which time reversal makes them meet, so it has no linear coefficient.", "Spins at the conduction edge: the band's two branches lie within 1 meV of each other. Near the zone-boundary point k = (0.5, 0, 0.5) they have no splitting that is linear in k, or one with a coefficient under 0.05 eV Å. The fit gives about 0.010, which is too small to be resolved here."]}, "run_times": {"this_property": ["r²SCAN+SOC single point with band energies (11 atoms, 54 k-points, with a search for the band edges over many further k-points): 18 s on 16 vCPUs (AMD EPYC)."]}}